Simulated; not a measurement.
{"formula": "CsHoS2", "space_group": "P6_3/mmc", "property": "relaxed structure and formation energy", "method": {"name": "r²SCAN+rVV10", "program": "our DFT code", "known_error": "On compounds with a large volume per atom in our tests, it missed measured formation enthalpies by 0.06 eV per atom and volumes by 1.7% on average. Its competing phases and elements may have used any of our builds. Put on one zero, their energies agreed within 0.13 meV per atom in nine of ten, but about one magnetic run in fifty ended in another state."}, "notes": ["A learned potential took the relaxation's first steps, and DFT finished it. No distortion of lower symmetry was looked for, except any that an order of spins or orbitals brings, so the crystal may be unstable against one.", "The hull is built from a list of measured and predicted phases of these elements, in the same method. Most of those were relaxed by a learned potential and then loosely by DFT, which in a few left the potential's cell as it was.", "Ho is calculated as trivalent, with its 4f electrons held in the core, so their moment and levels are left out. Its PAW file is pslibrary's, regenerated with an added f projector that was set by agreement with VASP.", "Holding 4f in the core leaves false steps in formation energy from one lanthanide to the next. The energy above the hull mostly cancels these steps. A frozen 4f shell overstates the lanthanides' contraction. In our r²SCAN tests against measured cells, insulators' volumes were typically 2% too large with Pr or Nd and 1 to 2% too small with Dy to Tm, against 0.5% too large with Y, La or Lu.", "The gap in r²SCAN+rVV10 is usually too narrow, but the 4f levels that are left out, above all Pr's and Tb's, can really lie inside a wide gap, and make the real one narrower still."], "values": {"formation_energy_eV_per_atom": -2.181, "energy_above_hull_meV_per_atom": 0, "band_gap_eV": 2.49, "gap_is_direct": false, "least_direct_gap_eV": 3.13, "density_g_per_cm3": 5.34, "volume_Å3_per_atom": 28.15, "magnetic_order_without_4f_moments": "none", "dimensions_of_bonding": 3, "is_polar": false, "nearest_neighbours_Å": {"Ho–S": 2.75, "Cs–S": 3.44}, "neighbours": {"Cs": "6 S at 3.44 Å [distorted CsS₆ trigonal prism]", "Ho": "6 S at 2.75 Å [HoS₆ octahedron, angles 86 to 94°]", "S": "3 Ho at 2.75 Å and 3 Cs at 3.44 Å"}, "lowest_mixture_of_other_formulas": [{"formula": "CsHo3S5", "space_group": "Pnma", "share_of_atoms": 0.75, "formation_energy_eV_per_atom": -2.34, "structure_is_by_analogy": true}, {"formula": "Cs2S", "space_group": "Pnma", "share_of_atoms": 0.25, "formation_energy_eV_per_atom": -1.279, "structure_is_from": "the Materials Project"}], "energy_above_that_mixture_meV_per_atom": -106}, "structure": {"cell": {"a": 4.032, "c": 15.997}, "sites": [["Cs", "2c", "1/3", "2/3", 0.25], ["Ho", "2a", 0, 0, 0], ["S", "4f", "1/3", "2/3", 0.5913]], "relaxed_in": "r²SCAN+rVV10", "before_relaxation": {"source": "a calculated one from the Materials Project", "space_group": "P6_3/mmc", "cell": {"a": 4.057, "c": 16.102}, "sites": [["Cs", "2c", "1/3", "2/3", 0.25], ["Ho", "2a", 0, 0, 0], ["S", "4f", "1/3", "2/3", 0.5905]]}}, "notes_on_the_results": {"notes": ["Through its 6 S, Ho shares edges with 6 Ho. That count leaves out Cs.", "The formation energy is relative to bcc Cs, hcp Ho (taken without spin, though weak 5d moments would lower that metal by about 20 meV per atom in r²SCAN with 4f frozen) and orthorhombic S₈.", "Another structure of this formula, one from the Materials Project in space group R-3m, lies 3 meV per atom above the crystal, which counts as a tie, and has nearly the same volume.", "The relaxed crystal is itself among the listed phases, one from the Materials Project, and the Materials Project or the COD lists a sample in its space group.", "No moments survive from a start with parallel spins.", "The band gap is indirect, from Γ to M. The least direct gap lies at M."]}, "run_times": {"relaxation_and_ground_state": ["Our DFT code, r²SCAN+rVV10 single point, 2 runs (8 atoms): 10 s (72 k-points, spin-polarised) and 11 s (243 k-points) on 4 vCPUs (AMD EPYC).", "Our DFT code, r²SCAN+rVV10 relaxation (8 atoms, 72 k-points, 5 steps): 11 s on 4 vCPUs (AMD EPYC).", "Our DFT code, r²SCAN+rVV10 single point with band energies, 2 runs (8 atoms, 72 k-points): 9 s (bands at 8 k-points) and 13 s (bands at 47 k-points) on 4 vCPUs (AMD EPYC).", "Together these used 3.6 vCPU-minutes."]}}